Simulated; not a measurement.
{"formula": "La3CBi", "space_group": "Cmmm", "property": "plasma frequency and Fermi velocity", "method": {"name": "r²SCAN+rVV10", "program": "The DFT code and BoltzTraP2 26.3.1", "known_error": "In our tests on 28 metals, its plasma frequencies missed the measured ones by 13% in the median and were mostly too high, most of all in the magnets Fe and FeSn, at 1.7 and 2.6 times the measured."}, "notes": ["BoltzTraP2 interpolated the bands from 908 irreducible k-points. The sums over the Fermi surface are at 300 K, without spin–orbit coupling. The plasma frequency is Drude's, unscreened. All electrons are taken to have one mean free path λ, which isn't calculated. Correlations that make electrons heavier are left out.", "These are the figures of the magnetic order that is given, and can change much with that order.", "The remaining notes are on the crystal's structure and ground state.", "r²SCAN+rVV10 can give a metal moments that are too large, or that the real one lacks, and can choose the wrong order."], "caution": "The crystal's structure or ground state is in some doubt; see the notes after the results.", "values": {"plasma_frequency_eV": 2.93, "rms_fermi_velocity_1e5_m_per_s": 3.61, "resistivity_times_mean_free_path_1e-16_ohm_m2": 22.2, "lowest_plasma_frequency_eV": 2.23, "highest_plasma_frequency_eV": 3.25, "resistivity_times_mean_free_path_along_best_axis_1e-16_ohm_m2": 18.5, "resistivity_times_mean_free_path_along_worst_axis_1e-16_ohm_m2": 36.2, "spin_polarisation_of_current_percent": -8}, "structure": {"cell": {"a": 7.101, "b": 15.428, "c": 5.161}, "sites": [["La", "4e", 0.25, 0.25, 0], ["La", "4g", 0.2502, 0, 0], ["La", "4j", 0, 0.1344, 0.5], ["C", "4i", 0, 0.1168, 0], ["Bi", "4j", 0, 0.3627, 0.5]], "relaxed_in": "r²SCAN+rVV10", "starting_structure": "a calculated one from the Alexandria database"}, "ground_state": {"method": "r²SCAN+rVV10", "program": "dft", "energy_above_hull_meV_per_atom": 17, "magnetic_order": "ferromagnetic", "kind_of_order_is_decided_in_this_method": false}, "notes_on_the_results": {"notes": ["The plasma frequency is 3.25 eV along a, 3.21 along c and 2.23 along b, with a root mean square of 2.93.", "The resistivity times λ is 18.5 × 10⁻¹⁶ Ω m² along c, 18.8 along a and 36.2 along b, with a harmonic mean of 22.2.", "The mean plasma frequency is 1.99 eV for the majority spin and 2.16 eV for the minority spin, which add in squares. In these sums the two spins have 0.36 and 0.35 states per eV and atom, with root-mean-square velocities of 3.45 and 3.77 × 10⁵ m/s. With one relaxation time, the current's spin polarisation is 8%, in favour of the minority spin.", "The remaining notes are on the crystal's structure and ground state.", "The crystal lies 17 meV per atom above another structure of this formula, one built by analogy with a form of La₃HgC, in space group Pnma.", "The magnetic order is undecided, since no order with opposed spins was tried."]}, "run_times": {"this_property": ["r²SCAN+rVV10 single point with band energies, 7 runs (10 atoms, 320 k-points, spin-polarised): from 36 s (bands at 320 k-points) to 2.0 min (bands at 908 k-points) on 16 vCPUs, summing to 8.4 min.", "BoltzTraP2, band interpolation and Boltzmann transport, 4 runs (10 atoms, 15 bands): from 3 s (56 irreducible k-points) to 9 s (908 irreducible k-points) on 4 vCPUs (AMD EPYC), summing to 20 s.", "Together these used 2.3 vCPU-hours."]}}